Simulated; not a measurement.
{"formula": "Zr3NiAu2Al3", "space_group": "P-62m", "property": "electric field gradients and quadrupole couplings", "method": {"name": "r²SCAN", "program": "our DFT code", "known_error": "These runs use's own PAW data, which differ from the ground state's."}, "notes": ["The gradients are for atoms at rest. Vzz is the tensor's principal value of largest size. A coupling is the size of eQVzz/h, for the isotope's tabulated quadrupole moment Q (Stone, IAEA, INDC(NDS)-0833, 2021).", "Spin–orbit coupling is left out, which can move the gradients at and beside Au. In our tests it moved some heavy elements' by next to nothing, and Bi's in Bi₂Se₃ by over half."], "caution": "Some of these results are doubtful; see the notes after them.", "structure": {"cell": {"a": 6.736, "c": 4.044}, "sites": [["Zr", "3f", 0.3984, 0, 0], ["Ni", "1a", 0, 0, 0], ["Au", "2d", "1/3", "2/3", 0.5], ["Al", "3g", 0.7633, 0, 0.5]], "relaxed_in": "r²SCAN", "starting_structure": "a calculated one from the Open Quantum Materials Database"}, "values": {"sites": {"Zr": {"Vzz_1e21_V_per_m2": 6.06, "asymmetry": 0.98, "isotope": "91Zr", "quadrupole_coupling_size_MHz": 25.8, "highest_NQR_line_MHz": 6.84}, "Ni": {"Vzz_1e21_V_per_m2": -1.85, "asymmetry": 0.0, "isotope": "61Ni", "quadrupole_coupling_size_MHz": 7.26, "highest_NQR_line_MHz": 3.63}, "Au": {"Vzz_1e21_V_per_m2": -17.1, "asymmetry": 0.0, "Vzz_axis": "along c", "isotope": "197Au", "quadrupole_coupling_size_MHz": 226, "highest_NQR_line_MHz": 113}, "Al": {"Vzz_1e21_V_per_m2": 1.06, "asymmetry": 0.29, "isotope": "27Al", "quadrupole_coupling_size_MHz": 3.76, "highest_NQR_line_MHz": 1.11}}}, "ground_state": {"method": "r²SCAN", "program": "our DFT code", "energy_above_hull_meV_per_atom": 0, "magnetic_order": "none"}, "notes_on_the_results": {"notes": ["By Löwdin's projections in our DFT code, Au's d orbitals hold 9.45 electrons, and dxy + dx²−y² − (dxz + dyz)/2 − dz² is 0.00, with z along the axis of Vzz. These counts move charge from anions to cations, so they compare only between sites with like neighbours, and to about 0.03 electron. A positive imbalance makes Vzz more positive, but uneven p orbitals, which aren't counted, often outweigh it.", "The gradient at Au is less sure than the known error says. Those of linear gold(I) were 11 to 38% too small, and those of square-planar gold(III) up to 1.9 mm/s off, most of all where the measured one is near zero.", "The gradient at Ni is less sure than the known error says. In our repeats of gradients over 0.3 × 10²¹ V/m² that passed our other checks, our DFT code's and VASP's sizes differed by over a quarter at 17 of 48 sites of Ni, against 4% of the sites of most other elements.", "At Zr, Ni and Al, a coarser mesh of k-points may change the gradient by up to a quarter, or by 0.04 × 10²¹ V/m² where it is small.", "Where the asymmetry is near 1, Vzz's sign and axis say little."]}, "run_times": {"this_property": ["Our DFT code, r²SCAN single point with electric field gradients (9 atoms, 2,880 k-points): 80 s on 4 vCPUs (Intel Xeon).", "Our DFT code, r²SCAN single point with electric field gradients on a coarser k-mesh as a check (9 atoms, 1,600 k-points): 61 s on 4 vCPUs (Intel Xeon).", "Our DFT code, r²SCAN single point (9 atoms, 768 k-points): 32 s on 4 vCPUs (AMD EPYC).", "Together these used 12 vCPU-minutes."]}}